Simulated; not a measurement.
{"series": "Reduction of M(III) with 1 × catecholate, at a net charge of +1, to M(II), with no proton", "what_changes": "the element M", "about": "These values are gathered from the members' own records, and the series may have further members that aren't given here. A pair of members is compared in the methods that have both. The methods disagree on it if two put it in opposite orders, each by more than any stated margin, and it's otherwise too close to tell if one is within that margin. Signs are counted likewise. A percentage is null where the mean size is within the margin. Agreement between methods doesn't show that they're right.", "quantities": [{"quantity": "standard potential against the hydrogen electrode, in V, with 12 outer waters", "methods_and_checks": ["Single points in def2-TZVPD and SMD water, with any CCSD(T) in a local approximation (DLPNO) and near its basis limit, on B3LYP-D4's structures and vibrations of the lowest forms that a learned potential proposed, at 25 °C. Any CCSD(T) has ωB97M-V's outer waters. All methods share their arrangements, which scatter by about 6 kJ/mol a solute, so small differences between members may be chance. Against 76 potentials that were measured, or follow from measured constants, ωB97M-V's values with 12 outer waters were 0.20 V off on average (34% of their mean size), with a mean error of +0.12. The other methods' average misses were: PBE0-D3(BJ) 0.19, r²SCAN-D4 0.31, CCSD(T) 0.08 (on 12). Between like-charged cases that differ only in the ion or the ligand, the 104 changes were off by 35% of their measured mean size, and 96% of the 83 of 0.2 V or more had the right sign. Within one oxidation state, the 46 changes were off by 14% of their measured mean size, and 100% of the 35 of 0.2 V or more had the right sign. The check of ωB97M-V, whose marks were 0.3 V, 50% and 85%, was passed."], "members": [{"member": "Fe", "note": "[Fe(C₆H₄O₂)(H₂O)₄]⁺ + e⁻ ⇌ [Fe(C₆H₄O₂)(H₂O)₄]. For a cluster of [Fe(C₆H₄O₂)(H₂O)₄]⁺: Its C₆H₄O₂ has a spin population of 0.8 in ωB97M-V, and so is largely a radical. The centre's oxidation state is only formal. Its record lists a doubt.", "ωB97M-V": 0.57, "PBE0-D3(BJ)": 0.35, "r²SCAN-D4": -0.23}, {"member": "Ru", "note": "[Ru(C₆H₄O₂)(H₂O)₄]⁺ + e⁻ ⇌ [Ru(C₆H₄O₂)(H₂O)₄].", "ωB97M-V": -0.11, "PBE0-D3(BJ)": -0.24, "r²SCAN-D4": -0.65}], "agreement": {"all methods": {"on_each_member's_sign": {"agree": 1, "disagree": 1}, "on_each_pair's_order": {"agree": 1, "disagree": 0}}, "PBE0-D3(BJ) against ωB97M-V": {"on_each_member's_sign": {"agree": 2, "disagree": 0}, "on_each_pair's_order": {"agree": 1, "disagree": 0}, "mean_difference": -0.175, "mean_absolute_difference_as_percent_of_the_mean_size": 51.5, "mean_absolute_difference_in_changes_between_members_as_percent_of_their_mean_size": 13.2}, "r²SCAN-D4 against ωB97M-V": {"on_each_member's_sign": {"agree": 1, "disagree": 1}, "on_each_pair's_order": {"agree": 1, "disagree": 0}, "mean_difference": -0.67, "mean_absolute_difference_as_percent_of_the_mean_size": 197.1, "mean_absolute_difference_in_changes_between_members_as_percent_of_their_mean_size": 38.2}}}, {"quantity": "standard potential against the hydrogen electrode, in V, with no outer waters", "methods_and_checks": ["Single points in def2-TZVPD and SMD water, with any CCSD(T) in a local approximation (DLPNO) and near its basis limit, on B3LYP-D4's structures and vibrations of the lowest forms that a learned potential proposed, at 25 °C. Each species' form was chosen by ωB97M-V, allowing for outer waters, and so needn't be its lowest without them, or in another method. Against 76 potentials that were measured, or follow from measured constants, ωB97M-V's values with no outer waters were 0.47 V off on average (83% of their mean size), with a mean error of +0.43. The other methods' average misses were: PBE0-D3(BJ) 0.36, r²SCAN-D4 0.27, LC-ωPBE-D3(BJ) 0.44, CCSD(T) 0.29 (on 12). Between like-charged cases that differ only in the ion or the ligand, the 104 changes were off by 29% of their measured mean size, and 99% of the 83 of 0.2 V or more had the right sign. Within one oxidation state, the 46 changes were off by 18% of their measured mean size, and 100% of the 35 of 0.2 V or more had the right sign. The check of ωB97M-V, whose marks were 0.3 V, 50% and 85%, was missed."], "members": [{"member": "Fe", "note": "[Fe(C₆H₄O₂)(H₂O)₄]⁺ + e⁻ ⇌ [Fe(C₆H₄O₂)(H₂O)₄]. For [Fe(C₆H₄O₂)(H₂O)₄]⁺: Its C₆H₄O₂ has a spin population of 1.0 in ωB97M-V, and so is largely a radical. The centre's oxidation state is only formal. Its record lists a doubt.", "ωB97M-V": 0.26, "PBE0-D3(BJ)": -0.01, "r²SCAN-D4": -0.39, "LC-ωPBE-D3(BJ)": 0.11}, {"member": "Ru", "note": "[Ru(C₆H₄O₂)(H₂O)₄]⁺ + e⁻ ⇌ [Ru(C₆H₄O₂)(H₂O)₄].", "PBE0-D3(BJ)": -0.46, "r²SCAN-D4": -0.78, "LC-ωPBE-D3(BJ)": -0.32}]}]}